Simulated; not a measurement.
{"formula": "LaYIr", "space_group": "C2/m", "property": "plasma frequency and Fermi velocity", "method": {"name": "r²SCAN", "program": "The DFT code and BoltzTraP2 26.3.1", "known_error": "In our tests on 28 metals, its plasma frequencies missed the measured ones by 13% in the median and were mostly too high, most of all in the magnets Fe and FeSn, at 1.7 and 2.6 times the measured."}, "notes": ["BoltzTraP2 interpolated the bands from 951 irreducible k-points. The sums over the Fermi surface are at 300 K, without spin–orbit coupling. The plasma frequency is Drude's, unscreened. All electrons are taken to have one mean free path λ, which isn't calculated. Correlations that make electrons heavier are left out."], "structure": {"cell": {"a": 6.846, "b": 6.839, "c": 6.902, "beta": 93.76}, "sites": [["La", "4i", 0.2435, 0, 0.3886], ["Y", "4g", 0, 0.2546, 0], ["Ir", "4i", 0.2177, 0, 0.7679]], "relaxed_in": "r²SCAN", "starting_structure": "a calculated one from the Alexandria database"}, "values": {"plasma_frequency_eV": 3.8, "rms_fermi_velocity_1e5_m_per_s": 3.72, "resistivity_times_mean_free_path_1e-16_ohm_m2": 14.0, "lowest_plasma_frequency_eV": 3.1, "highest_plasma_frequency_eV": 4.71, "resistivity_times_mean_free_path_along_best_axis_1e-16_ohm_m2": 10.5, "resistivity_times_mean_free_path_along_worst_axis_1e-16_ohm_m2": 18.0}, "ground_state": {"method": "r²SCAN", "program": "dft", "energy_above_hull_meV_per_atom": 45, "magnetic_order": "none"}, "notes_on_the_results": {"notes": ["The plasma frequency is 4.71 eV at 3° from c, 3.38 at 3° from the normal to the bc plane and 3.10 along b, with a root mean square of 3.80. On their own k-mesh, these sums have 1.07 states per eV and atom at the Fermi level.", "The resistivity times λ is 10.5 × 10⁻¹⁶ Ω m² at 3° from c, 15.8 at 3° from the normal to the bc plane and 18.0 along b, with a harmonic mean of 14.0."]}, "run_times": {"this_property": ["r²SCAN single point with band energies, 5 runs (6 atoms, 300 k-points): from 7 s (bands at 141 k-points) to 14 s (bands at 951 k-points) on 16 vCPUs (AMD EPYC), summing to 52 s.", "BoltzTraP2, band interpolation and Boltzmann transport, 3 runs (6 atoms, 5 bands): from 3 s (372 irreducible k-points) to 7 s (951 irreducible k-points) on 4 vCPUs (Intel Xeon), summing to 14 s.", "Together these used 15 vCPU-minutes."]}}